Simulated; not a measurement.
{"formula": "Cs4PbU3O12", "space_group": "Im-3m", "property": "band gap", "method": {"name": "HSE06, without phonons or spin–orbit coupling, but for the values that name the coupling", "program": "dft", "known_error": "In our three tests on gaps that end in an empty f level, HSE06 without spin–orbit coupling lay 0 to 1.1 eV above the measured optical gap."}, "notes": ["The change that spin–orbit coupling makes to the gap is from HSE06 made self-consistent with it."], "values": {"band_gap_eV": 3.72, "gap_type": "indirect", "valence_top_at": "N", "conduction_bottom_at": "Γ", "least_direct_gap_eV": 3.78, "least_direct_gap_at": "Γ", "band_gap_with_spin_orbit_eV": 3.04, "gap_type_with_spin_orbit": "direct, or nearly so", "least_direct_gap_with_spin_orbit_eV": 3.04}, "structure": {"cell": {"a": 8.914}, "sites": [["Cs", "8c", 0.25, 0.25, 0.25], ["Pb", "2a", 0, 0, 0], ["U", "6b", 0, 0.5, 0.5], ["O", "12d", 0.25, 0, 0.5], ["O", "12e", 0.284, 0, 0]], "relaxed_in": "r²SCAN", "starting_structure": "a calculated one from the Alexandria database"}, "ground_state": {"method": "r²SCAN", "program": "dft", "energy_above_hull_meV_per_atom": 15, "band_gap_eV": 2.17, "band_gap_with_spin_orbit_eV": 1.7, "magnetic_order": "none"}, "run_times": {"this_property": ["HSE06 single point with band energies, 3 runs (20 atoms, 3×3×3 k-mesh): from 51 s (bands at 2 k-points) to 83 s (bands at 3 k-points) on 16 vCPUs (Intel Xeon), summing to 3.1 min.", "HSE06+SOC single point with band energies (20 atoms, 3×3×3 k-mesh, bands at 2 k-points): 5.0 min on 32 vCPUs (Intel Xeon).", "Together these used 3.5 vCPU-hours."]}}